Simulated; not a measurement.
{"formula": "SrMg3Si3", "space_group": "Cmcm", "property": "orbital make-up of the electronic states", "method": {"name": "r²SCAN, with Löwdin's projections of the states", "program": "our DFT code", "known_error": "In our tests on 61 crystals, our DFT code and VASP agreed within 0.05 eV on a centre and 1 point on a share nine times in ten, but another choice of orbitals often changes a share by 10 to 60% of itself, and typically moves a centre by 0.1 eV, or by 0.3 for an early metal's d and 0.7 for a metal's p."}, "notes": ["Our DFT code projects the states on free atoms' orbitals, made orthogonal by Löwdin's method, and our own script averages over energy, so counts and shares are approximate.", "A shell's centre is the mean energy of the middle 80% of its filled states, over all its element's atoms, and its marks are the means around their 10% and 90% points. Its count includes its share of the bonds, so a formally empty shell has one too.", "Energies are from the Fermi level, and states are counted down to −17 eV. A shell may have gaps between its marks, so its centre is a mean and needn't be a level. Weight in a distant band can pull a mark far out, and the centre too.", "Densities of states are of both spins, and are converged to about 5%, except beside narrow peaks and in dips. Those at the Fermi level are averaged over about 0.1 eV, so beside a steep edge they take in its tail.", "The empty d shell of Sr is projected on for the shares, and not for the counts.", "The d shell of Sr is wide enough to take in part of the neighbours' states, so its weight at the Fermi level can be too high."], "caution": "Some of these results are doubtful; see the notes after them.", "values": {"filled_shells": {"Si 3p": {"electrons_per_atom": 4.0, "centre_eV": -3.04, "lower_mark_eV": -5.8, "upper_mark_eV": -1.3}}, "states_at_the_fermi_level_per_eV_per_atom": 0.15, "mean_states_per_eV_per_atom_in_ranges_from_the_fermi_level": {"−1.5 to 0 eV": 0.2, "−0.3 to 0 eV": 0.1, "0 to 0.3 eV": 0.19, "0 to 1.5 eV": 0.36}, "shares_at_the_fermi_level_percent": {"Si 3p": 33, "Sr 4d": 19, "the rest": 48}, "states_at_the_fermi_level_per_eV_per_atom_of_its_element": {"Sr 4d": 0.19, "Si 3p": 0.11}}, "structure": {"cell": {"a": 4.543, "b": 30.3, "c": 4.476}, "sites": [["Sr", "4c", 0, 0.0561, 0.25], ["Mg", "4c", 0, 0.6458, 0.25], ["Mg", "4c", 0, 0.7496, 0.25], ["Mg", "4c", 0, 0.8538, 0.25], ["Si", "4c", 0, 0.1979, 0.25], ["Si", "4c", 0, 0.4048, 0.25], ["Si", "4c", 0, 0.483, 0.25]], "relaxed_in": "r²SCAN", "starting_structure": "a calculated one, made by putting other elements into a structure from the Materials Project or the Crystallography Open Database and relaxing it with the learned potential PET-OMat"}, "ground_state": {"method": "r²SCAN", "program": "our DFT code", "energy_above_hull_meV_per_atom": 4, "magnetic_order": "none"}, "notes_on_the_results": {"notes": ["Within 1.5 eV of the Fermi level the density of states, per eV and atom and averaged over about 0.1 eV, is highest (0.50) at +1.10 eV. Within 1.5 eV of the Fermi level it is lowest (0.076) at −0.30 eV.", "The rest of the states lies in shells that aren't named, such as most elements' outer s, or in no orbital, as between the atoms. At the Fermi level it is so large that the named shells are a poor description. Most metals' empty p shells aren't projected on, so their neighbours' counts and shares take in part of that weight."]}, "run_times": {"this_property": ["Our DFT code, r²SCAN single point with density of states, 2 runs (14 atoms, 8×8×8 k-mesh, 15×15×15 k-mesh for the density of states): 61 to 62 s each on 16 vCPUs (AMD EPYC).", "Of these, the runs added for the analysis of the shells (methods run: r²SCAN) used 17 vCPU-minutes.", "Of these, the runs added for the analysis of the Fermi level (methods run: r²SCAN) used 16 vCPU-minutes.", "A calculation may also rest on runs that weren't added for it."]}}